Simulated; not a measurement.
{"fragment": "AlClI2", "formula": "AlClI2", "face": "θ-CuAl₂(001)", "about": "Part of a network of reactions for the thermal atomic layer deposition of CuAl2 on itself. The slab was cut from the crystal at rev-vdW-DF2's lattice (a = 6.044, c = 4.870 Å), and is 7.1 Å thick, with its lowest 55% of atoms held and Al outermost. In rev-vdW-DF2 it had the lowest surface energy of 29 endings of 9 low-index faces that aren't polar, each in its smallest cell, at chemical potentials midway between those of the film's equilibria with its two neighbouring solids. In rev-vdW-DF2's tests of this slab with Cl, CO and an adatom, a finer k-mesh than the energies' moved an energy of adsorption by up to 0.07 eV (5.8%), a wider cell (where the site was the same) by 0.02 eV (1.8%), and more held layers by 0.10 eV (8.0%), where the percentages are of those energies' mean size. The film is taken to be this form of the crystal, though it may grow in another, or be amorphous.", "method": "Plane-wave PAW DFT. rev-vdW-DF2 made the structures and vibrations, from starts that learned potentials proposed, and r²SCAN+rVV10, optB88-vdW and RPBE are single points on those structures. optB88-vdW is close kin to rev-vdW-DF2, so their agreement shows little, and RPBE has no dispersion, so it binds large fragments too weakly. A star marks what is adsorbed. Each fragment is alone in its cell on a clean face, where a film that grows is crowded and rough. Energies are electronic, with no zero-point energy unless they say so. The slab is Al64Cu24, with its lowest 48 atoms held, in a cell of 1.46 nm² by 25 Å, with a dipole correction. Its k-mesh is 3×3 for structures and 3×3 for energies, which are extrapolated from a Gaussian smearing of 0.2 eV. Each energy had a search for lower electronic states. rev-vdW-DF2's also tested for a magnet, and the other methods have spin only where it found one. Free molecules and solids were relaxed in rev-vdW-DF2 too, in cells and meshes of their own, and each method has one cutoff for them and the slab. Atoms count as bonded within 1.22 times the sum of their covalent radii plus 0.1 Å, and hollows of different stacking aren't told apart. Wavenumbers are with the slab held still, so by the reduced mass the stretch of a bond to one of its atoms is too low, by up to about half where that atom is much the lighter.", "search": "The learned potential PET-MAD relaxed 112 starts, which were made by docking it at random sites. It then tried 64 changes to the lowest. Another learned potential relaxed 144 more starts. DFT relaxed 5 of the proposed structures.", "known_errors": ["Against 9 binding energies of H, O and small molecules on Ru, Rh and Ir, derived from measurements, the mean absolute error was 0.33 eV (29% of the mean size) in rev-vdW-DF2, 0.49 (43%) in r²SCAN+rVV10, 0.33 (29%) in optB88-vdW and 0.29 (25%) in RPBE. In rev-vdW-DF2, all of them were too strong. RPBE's error is mostly that of NH₃ and two alkanes, which it binds too weakly or not at all. In rev-vdW-DF2, 7 differences between them of over 0.2 eV (0.61 on average) were 25% off, and 100% had the right sign. So rev-vdW-DF2 missed our pass mark (0.2 eV and 25%, with differences under 50% off and 85% right in sign). Trends between faces are barely tested. No measured case had a halogen, a precursor or a large ligand, or was on Mo or a compound.", "In all 26 whole reactions that were checked against tabulated enthalpies (of metal halides, carbonyls and RuO₄), all four methods put the way from the gaseous precursor to the film too far uphill, by a mean 1.6 to 1.9 eV a molecule (47% to 57% of the mean size). Their spread doesn't show this error, and how it's shared among the steps is unknown.", "A random 75 early fragments were searched again, about three times as hard and from another seed. In rev-vdW-DF2 that found a state over 0.1 eV lower (3% of a mean formation energy) in 6 of them, by at most 0.8 eV. The larger ones among them had had about 50 to 65 starts on PET-MAD, where later ones have 112."], "first_starts_that_became_something_else_on_PET-MAD": {"AlClI* + I*": 14, "AlI2* + Cl*": 1, "AlI* + Cl* + I*": 1}, "adsorption_energy_eV": {"reaction": "AlClI2(g) → AlClI2*", "rev-vdW-DF2": -2.11, "r²SCAN+rVV10": -2.07, "optB88-vdW": -2.21, "RPBE": -1.29, "range": "0.92 eV, 48% of their mean size (0.14 eV without RPBE)", "signs": "agree"}, "formation_energy_eV": {"reaction": "Al(solid) + HCl(g) + 2 HI(g) → AlClI2* + 1.5 H2(g)", "rev-vdW-DF2": -4.91, "r²SCAN+rVV10": -4.99, "optB88-vdW": -5.26, "RPBE": -4.03, "range": "1.23 eV, 26% of their mean size (0.35 eV without RPBE)", "signs": "agree"}, "desorption": {"about": "Whole, by detailed balance with an ideal gas, assuming that every collision sticks with no barrier, on 15 sites a nm². It may react sooner. The adsorbate's atoms vibrate harmonically on a rigid slab, with imaginary modes and those under 50 cm⁻¹ raised to that, which understates the entropy of what is loosely bound.", "°C": [200, 300, 400], "rev-vdW-DF2_zero_point_change_on_adsorbing_eV": 0.01, "free_energy_of_adsorption_at_10_Pa_eV": {"rev-vdW-DF2": [-0.78, -0.51, -0.25], "r²SCAN+rVV10": [-0.73, -0.47, -0.21], "optB88-vdW": [-0.87, -0.61, -0.35], "RPBE": [0.04, 0.31, 0.57]}, "log10_rate_constant_per_s": {"rev-vdW-DF2": [-4.6, -0.9, 1.7], "r²SCAN+rVV10": [-4.1, -0.5, 2.0], "optB88-vdW": [-5.6, -1.7, 1.0], "RPBE": [4.1, 6.3, 7.8], "range": [9.7, 8.0, 6.8], "range_without_RPBE": [1.5, 1.2, 1.0]}}, "in_rev-vdW-DF2": {"bonded": "Al to 1 Al; I to 1 Al (×2)", "bonds_to_the_slab_Å": {"Al1–Al(s)": [2.55], "I3–Al(s)": [2.79], "I4–Al(s)": [2.81]}, "own_bonds_Å": {"Al1–Cl2": 2.13, "Al1–I3": 2.74, "Al1–I4": 2.73}, "bader_charge_e": -1.12, "bader_charges_e": {"Al1": 1.14, "Cl2": -0.82, "I3": -0.72, "I4": -0.73}, "work_function_eV": {"clean": 4.06, "with_it": 4.7}, "largest_move_of_a_slab_atom_Å": 0.38, "wavenumbers_cm-1": "22 31 33 51 70 73 83 87 135 216 260 492", "poses_and_their_eV_above_it_on_the_structures_mesh": [["Al to 1 Al; I to 1 Al (×2)", 0.0], ["Al to 1 Al; I to 1 Al (×2)", 0.04], ["Al to 1 Al; Cl to 1 Al; I to 1 Al", 0.06], ["Al to 1 Al; Cl to 1 Al; I to 1 Al", 0.11], ["Al to 4 Al and 1 Cu; Cl to 1 Al; I to 1 Al (×2)", 0.32]], "structure_Å": "Al1 0.00 0.00 2.71; Cl2 0.84 -0.98 4.41; I3 -2.72 -0.01 3.01; I4 0.51 2.67 2.97; Al(s) 0.07 -0.66 0.24; Al(s) -3.07 0.26 0.25; Al(s) 0.90 2.32 0.21"}, "run_times": ["a search for a fragment's poses with the learned potential PET-MAD (92 atoms): 340 s on 16 vCPUs (AMD EPYC).", "relaxations with a learned potential, and not DFT (92 atoms): 19 s on one shared H100.", "rev-vdW-DF2 relaxation of a slab, 6 runs (88 to 92 atoms): 45 to 231 s each on 16 vCPUs (AMD EPYC).", "rev-vdW-DF2 single point on a slab, with a search for lower electronic states, 3 runs (88 to 92 atoms): 29 to 253 s each on 16 vCPUs (AMD EPYC).", "r²SCAN+rVV10 single point on a slab, with a search for lower electronic states, 2 runs (88 to 92 atoms): 112 to 190 s each on 16 vCPUs (AMD EPYC).", "optB88-vdW single point on a slab, with a search for lower electronic states, 2 runs (88 to 92 atoms): 32 to 59 s each on 16 vCPUs (AMD EPYC).", "RPBE single point on a slab, with a search for lower electronic states, 2 runs (88 to 92 atoms): 34 to 82 s each on 16 vCPUs (AMD EPYC, Intel Xeon).", "rev-vdW-DF2 force constants of an adsorbate by finite differences in the DFT code (92 atoms): 824 s on 16 vCPUs (AMD EPYC)."]}